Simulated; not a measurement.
{"formula": "BaPr2NiO5", "space_group": "Immm", "property": "shifts of the vibrations at Γ with pressure", "method": {"name": "harmonic modes at Γ, from force constants by displacements in r²SCAN+U, in cells with 2% less and more volume, with the shape and atoms relaxed, in the same magnetic order", "program": "Our DFT code, with our own scripts for the modes and their slopes", "known_error": "We haven't tested a magnet's slopes against measurement, but in 14 insulators without moments, half of 62 measured slopes, all under 10 cm⁻¹ per GPa, were met within 0.4."}, "notes": ["A Grüneisen parameter is −d ln ν/d ln V, and a slope is that times the frequency over the bulk modulus, both at zero pressure and 0 K.", "Under 50 cm⁻¹ neither a Grüneisen parameter nor a slope counts as a value, since a small error in the forces can change them much.", "In our tests, two codes' Grüneisen parameters differed by up to 0.15 for lines above 170 cm⁻¹, and mostly by up to 0.4 for those from 90 to 150, and none under 90 was compared. For a line near 90 cm⁻¹ that pressure softens fast, they were −5.9 and −4.4.", "Polar modes are taken at their transverse frequencies.", "The magnetic order lowers the symmetry, and so splits some lines. Their means are given.", "Our tests of these vibrations against measurement had no crystal with a partly filled 4f shell in the core.", "The remaining notes are on the crystal's structure and ground state.", "Pr is calculated as trivalent, with its 4f electrons held in the core, so their moment and levels are left out. Its PAW file is pslibrary's, regenerated with an added f projector that was set by agreement with VASP.", "Pr's filled 4f level can really lie above the anions' bands, and narrow the gap greatly.", "In our tests on oxides of divalent Mn or Ni, the gap in r²SCAN with a U was mostly too narrow, by up to 1.8 eV.", "r²SCAN+U can choose the wrong magnetic order, or give one to a crystal that really has none."], "caution": "Some of these results are doubtful; see the notes after them.", "values": {"highest_mode_slope_cm-1_per_GPa": 9.2, "highest_mode_gruneisen_parameter": 1.74, "least_gruneisen_parameter_of_modes_from_50_cm-1": 0.8, "modes": [{"frequency_cm-1": 16, "symmetry": "B3u", "allowed_in": "infrared", "gruneisen_parameter": null, "slope_cm-1_per_GPa": null, "kinetic_energy_and_motion": "Ba 75%, Pr 17%"}, {"frequency_cm-1": 73, "symmetry": "B2u", "allowed_in": "infrared", "gruneisen_parameter": 6.1, "slope_cm-1_per_GPa": 3.5, "kinetic_energy_and_motion": "Ba 56%, Pr 24%"}, {"frequency_cm-1": 103, "symmetry": "B1u", "allowed_in": "infrared", "gruneisen_parameter": 2.7, "slope_cm-1_per_GPa": 2.1, "kinetic_energy_and_motion": "Ba 71%"}, {"frequency_cm-1": 103, "symmetry": "B2u", "allowed_in": "infrared", "gruneisen_parameter": 6.6, "slope_cm-1_per_GPa": 5.3, "kinetic_energy_and_motion": "Ni 58%, O 22%"}, {"frequency_cm-1": 127, "symmetry": "B2g", "allowed_in": "Raman", "gruneisen_parameter": 0.8, "slope_cm-1_per_GPa": 0.8, "kinetic_energy_and_motion": "Pr 98%"}, {"frequency_cm-1": 153, "symmetry": "B2u", "allowed_in": "infrared", "gruneisen_parameter": 1.4, "slope_cm-1_per_GPa": 1.7, "kinetic_energy_and_motion": "O 86%"}, {"frequency_cm-1": 175, "symmetry": "B3g", "allowed_in": "Raman", "gruneisen_parameter": 2.35, "slope_cm-1_per_GPa": 3.2, "kinetic_energy_and_motion": "O 95%"}, {"frequency_cm-1": 180, "symmetry": "B3u", "allowed_in": "infrared", "gruneisen_parameter": 1.18, "slope_cm-1_per_GPa": 1.7, "kinetic_energy_and_motion": "Ni 46%, Pr 29%, O 25%"}, {"frequency_cm-1": 181, "symmetry": "Ag", "allowed_in": "Raman", "gruneisen_parameter": 1.51, "slope_cm-1_per_GPa": 2.1, "kinetic_energy_and_motion": "Pr 99%"}, {"frequency_cm-1": 192, "symmetry": "B1u", "allowed_in": "infrared", "gruneisen_parameter": 3.16, "slope_cm-1_per_GPa": 4.8, "kinetic_energy_and_motion": "Ni 73%, O 16%; stretches Ni–O"}, {"frequency_cm-1": 212, "symmetry": "B3g", "allowed_in": "Raman", "gruneisen_parameter": 1.24, "slope_cm-1_per_GPa": 2.1, "kinetic_energy_and_motion": "Pr 94%"}, {"frequency_cm-1": 258, "symmetry": "Au", "allowed_in": "neither Raman nor infrared", "gruneisen_parameter": 1.85, "slope_cm-1_per_GPa": 3.8, "kinetic_energy_and_motion": "O 100%"}, {"frequency_cm-1": 268, "symmetry": "B2u", "allowed_in": "infrared", "gruneisen_parameter": 1.06, "slope_cm-1_per_GPa": 2.2, "kinetic_energy_and_motion": "O 68%, Ni 16%"}, {"frequency_cm-1": 287, "symmetry": "B2g", "allowed_in": "Raman", "gruneisen_parameter": 1.49, "slope_cm-1_per_GPa": 3.4, "kinetic_energy_and_motion": "O 98%"}, {"frequency_cm-1": 301, "symmetry": "B1u", "allowed_in": "infrared", "gruneisen_parameter": 1.72, "slope_cm-1_per_GPa": 4.0, "kinetic_energy_and_motion": "O 66%, Pr 30%"}, {"frequency_cm-1": 309, "symmetry": "B3u", "allowed_in": "infrared", "gruneisen_parameter": 1.36, "slope_cm-1_per_GPa": 3.3, "kinetic_energy_and_motion": "O 73%, Ni 24%"}, {"frequency_cm-1": 320, "symmetry": "B1g", "allowed_in": "Raman", "gruneisen_parameter": 1.34, "slope_cm-1_per_GPa": 3.4, "kinetic_energy_and_motion": "O 100%"}, {"frequency_cm-1": 349, "symmetry": "B2u", "allowed_in": "infrared", "gruneisen_parameter": 2.23, "slope_cm-1_per_GPa": 6.1, "kinetic_energy_and_motion": "O 96%; stretches Ni–O"}, {"frequency_cm-1": 375, "symmetry": "B3g", "allowed_in": "Raman", "gruneisen_parameter": 2.1, "slope_cm-1_per_GPa": 6.2, "kinetic_energy_and_motion": "O 99%; stretches Ni–O"}, {"frequency_cm-1": 411, "symmetry": "B1u", "allowed_in": "infrared", "gruneisen_parameter": 1.55, "slope_cm-1_per_GPa": 5.0, "kinetic_energy_and_motion": "O 98%"}, {"frequency_cm-1": 413, "symmetry": "Ag", "allowed_in": "Raman", "gruneisen_parameter": 1.04, "slope_cm-1_per_GPa": 3.4, "kinetic_energy_and_motion": "O 99%"}, {"frequency_cm-1": 477, "symmetry": "Ag", "allowed_in": "Raman", "gruneisen_parameter": 1.49, "slope_cm-1_per_GPa": 5.6, "kinetic_energy_and_motion": "O 100%; stretches Ni–O"}, {"frequency_cm-1": 549, "symmetry": "B1u", "allowed_in": "infrared", "gruneisen_parameter": 1.23, "slope_cm-1_per_GPa": 5.3, "kinetic_energy_and_motion": "O 100%"}, {"frequency_cm-1": 679, "symmetry": "B3u", "allowed_in": "infrared", "gruneisen_parameter": 1.74, "slope_cm-1_per_GPa": 9.2, "kinetic_energy_and_motion": "O 82%, Ni 18%; stretches Ni–O"}], "bulk_modulus_GPa": 127, "percent_change_of_axes_for_1_percent_of_volume": {"a": 0.3, "b": 0.38, "c": 0.32}}, "structure": {"cell": {"a": 3.854, "b": 5.985, "c": 11.832}, "sites": [["Ba", "2a", 0, 0, 0], ["Pr", "4j", 0.5, 0, 0.2976], ["Ni", "2c", 0.5, 0.5, 0], ["O", "2d", 0.5, 0, 0.5], ["O", "8l", 0, 0.2418, 0.3571]], "relaxed_in": "r²SCAN+U (U = 2.4 eV on Ni)", "starting_structure": "a measured one from the Crystallography Open Database"}, "ground_state": {"method": "r²SCAN+U", "program": "our DFT code", "energy_above_hull_meV_per_atom": 0, "magnetic_order_without_4f_moments": "antiferromagnetic"}, "notes_on_the_results": {"notes": ["The line at 16 cm⁻¹ would turn imaginary within the range of volume, so its slope holds only close to the relaxed crystal.", "The lowest frequency is too near zero to tell whether the crystal would distort, since for such a vibration a real one under 20 cm⁻¹ can't be told from an imaginary one.", "In its harmonic spectrum, by frozen waves, a mode at Γ or on the zone's boundary is too soft, beside the calculation's noise, to be sure of its frequency or that it's real."]}, "run_times": {"this_property": ["Our DFT code, r²SCAN+U relaxation in a fixed cell, 7 runs (18 atoms, 160 k-points, spin-polarised): from 35 s (3 steps) to 74 s (4 steps) on 16 vCPUs (AMD EPYC), summing to 6.7 min.", "Our DFT code, r²SCAN+U finite-difference Γ-point phonons with their ground state, 3 runs (18 atoms, 63 k-points, spin-polarised): 18 to 25 min each on 16 vCPUs (Intel Xeon), summing to 61 min.", "Together these used 18 vCPU-hours."]}}